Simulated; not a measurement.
{"formula": "MgIr2", "space_group": "P6_3/mmc", "property": "electron–phonon coupling and superconductivity", "method": {"name": "Harmonic phonons and their coupling to the electrons by linear response in PBEsol, with spin–orbit coupling, and then the isotropic Eliashberg equations, with an assumed μ* of 0.13, the conventional value (arXiv:cond-mat/9604124), which we take at the phonons' root mean square energy", "program": "dft", "known_error": "In our tests on 11 heavy superconductors it gave 0.4 to 3.4 times the measured transition temperatures, and typically 0.8 times."}, "notes": ["The mesh of phonons stands for a supercell 15 Å wide. The electrons' smearing of 0.4 eV, with which the phonons were calculated, can hide a weak charge-density wave. For the sums over the Fermi surface, the phonons and their coupling were interpolated onto a much denser mesh.", "Our own script gets the gap at 0 K, which is Δ and not 2Δ, from the isotropic transition by Mitrović's fit, the coherence length from that gap, and the penetration depth from λ and the plasma energy, as means over directions for a crystal without defects.", "It's in PBEsol since we don't run r²SCAN's linear response with spin–orbit coupling."], "caution": "Some of these results are doubtful; see the notes after them.", "structure": {"cell": {"a": 5.166, "c": 8.39}, "sites": [["Mg", "4f", "1/3", "2/3", 0.0695], ["Ir", "2a", 0, 0, 0], ["Ir", "6h", 0.828, 0.656, 0.25]], "relaxed_in": "r²SCAN", "starting_structure": "a measured one from the Crystallography Open Database"}, "values": {"electron_phonon_coupling_lambda": 0.53, "lambda_by_the_element_that_moves": {"Mg": 0.06, "Ir": 0.48}, "three_lowest_branches_share_of_lambda_percent": 16, "most_strongly_coupled_share_of_the_zone_that_gives_half_of_lambda_percent": 45, "superconducting_temperature_K": 1.3, "superconducting_temperature_at_other_mu_star_K": {"0.10": 2.1, "0.16": 0.72}, "superconducting_temperature_anisotropic_K": 1.4, "superconducting_temperature_by_mcmillans_formula_K": 1.5, "superconducting_temperature_by_allen_and_dynes_formula_K": 1.5, "superconducting_gap_meV": 0.2, "gap_spread_percent": 35, "london_penetration_depth_nm": 68, "coherence_length_nm": 230, "sommerfeld_coefficient_with_phonon_enhancement_mJ_per_K2_per_mol_of_formula_units": 7.7, "states_of_both_spins_at_fermi_level_per_eV_per_atom": 0.71, "plasma_energy_eV": 3.6, "root_mean_square_fermi_speed_1e6_m_per_s": 0.33, "coupling_weighted_logarithmic_mean_phonon_energy_meV": 13, "coupling_weighted_root_mean_square_phonon_energy_meV": 15, "lambda_times_mean_square_phonon_energy_meV2": 130, "phonon_energy_below_which_half_of_lambda_lies_meV": 14, "highest_phonon_energy_meV": 34}, "ground_state": {"method": "r²SCAN", "program": "dft", "energy_above_hull_meV_per_atom": 16, "magnetic_order": "none"}, "notes_on_the_results": {"notes": ["The values aren't for the structure given, but for the one to which it relaxes again in PBEsol without spin–orbit coupling, where its volume is 0.8% smaller.", "The anisotropic transition temperature is from equations that let the gap vary over the Fermi surface, and follow the density of states away from the Fermi level. At a quarter of that temperature, the middle 90% of the states at the Fermi level have gaps of 0.17 to 0.24 meV, a spread of 35% of their mean.", "With an eighth of the points on the mesh for the Fermi surface, λ comes out within 1%, and the transition within 0.1 K. The full mesh's density of states is within 3% of the converged one. The phonons' own mesh wasn't refined. At q = (0.5, 0, 0) and q = (0.5, 0, 0.5) in the reciprocal axes of the cell that is given, where a distortion would double the primitive cell, the phonons are merely interpolated, so an instability there could be missed."]}, "run_times": {"this_property": ["PBEsol single point, 2 runs (12 atoms): 4 s (75 k-points) and 18 s (600 k-points) on 4 vCPUs (AMD EPYC).", "PBEsol relaxation (12 atoms, 245 k-points, 5 steps): 16 s on 4 vCPUs (AMD EPYC).", "PBEsol+SOC DFPT electron–phonon coupling with its ground state, Boltzmann resistivity and Eliashberg equations (12 atoms, 144 k-points, 18-point q-mesh, 3,888-point fine k- and q-mesh): 44 min on 60 vCPUs (Intel Xeon).", "Together these used 44 vCPU-hours."]}}